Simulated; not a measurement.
{"formula": "Ti7Sn3O20", "space_group": "Cmmm", "property": "band gap under pressure", "method": {"name": "r²SCAN, from cells of slightly less and more volume with the shape and atoms relaxed, at 0 K", "program": "dft", "known_error": "In our tests of r²SCAN on nine mostly stiff crystals without moments, the gap's dE/d ln V was on average 1.0 eV from the measured one and its dE/dP 7 meV per GPa, though a soft crystal's error per GPa can be many times that."}, "notes": ["The slopes leave out spin–orbit coupling, which can change them.", "The remaining notes are on the crystal's structure and ground state.", "The gap in r²SCAN is typically 20 to 30% too narrow, by our tests."], "caution": "Some of these results are doubtful; see the notes after them.", "values": {"gap_slope_with_pressure_meV_per_GPa": 10.7, "gap_slope_with_log_volume_eV": -2.38, "least_direct_gap_slope_with_log_volume_eV": -2.38, "hydrostatic_bulk_modulus_GPa": 223}, "structure": {"cell": {"a": 6.573, "b": 6.572, "c": 15.153}, "sites": [["Ti", "2a", 0, 0, 0], ["Ti", "4k", 0, 0, 0.4005], ["Ti", "4l", 0, 0.5, 0.0971], ["Ti", "4l", 0, 0.5, 0.2982], ["Sn", "2c", 0.5, 0, 0.5], ["Sn", "4k", 0, 0, 0.2], ["O", "4g", 0.3055, 0, 0], ["O", "4j", 0, 0.1879, 0.5], ["O", "8n", 0, 0.1994, 0.0951], ["O", "8n", 0, 0.2005, 0.3036], ["O", "8o", 0.2998, 0, 0.3956], ["O", "8o", 0.312, 0, 0.1984]], "relaxed_in": "r²SCAN", "starting_structure": "a calculated one from the Materials Project"}, "ground_state": {"method": "r²SCAN", "program": "dft", "energy_above_hull_meV_per_atom": 37, "band_gap_eV": 2.11, "band_gap_with_spin_orbit_eV": 2.11, "magnetic_order": "none"}, "notes_on_the_results": {"notes": ["With 2% less and more volume (steps of 0.02 in ln V), and the shape and atoms relaxed, the pressure changes by +4.69 and −4.24 GPa, which is a bulk modulus of 223 GPa. Each 1% of volume changes a by 0.41%, b by 0.40% and c by 0.20%.", "The r²SCAN gap changes by +50 meV when squeezed and by −45 meV when stretched, so dE/d ln V is −2.38 eV and dE/dP is 10.7 meV per GPa.", "The gap stays direct, so the least direct gap has nearly the same slope.", "Its elastic constants didn't settle whether the structure is mechanically stable, and these results are for it with its symmetry kept."]}, "run_times": {"this_property": ["r²SCAN relaxation in a fixed cell, 6 runs (30 atoms, 120 k-points): from 17 s (2 steps) to 35 s (4 steps) on 16 vCPUs (AMD EPYC), summing to 2.4 min.", "r²SCAN single point with band energies, 3 runs (30 atoms, 32 k-points, bands at 36 k-points): 11 to 12 s each on 16 vCPUs (AMD EPYC), summing to 34 s.", "Together these used 48 vCPU-minutes."]}}